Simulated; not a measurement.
{"formula": "YPd12B4", "space_group": "Im-3", "property": "relaxed structure and formation energy", "method": {"name": "r²SCAN", "program": "dft", "known_error": "On alloys and other crystals with few anions or none in our tests, it missed measured formation enthalpies by 0.05 eV per atom and volumes by 1.5% on average. Its competing phases and elements may have used any of our builds. Put on one zero, their energies agreed within 0.13 meV per atom in nine of ten, but about one magnetic run in fifty ended in another state."}, "notes": ["A learned potential took the relaxation's first steps, and DFT finished it. No distortion of lower symmetry was looked for, except any that an order of spins or orbitals brings, so the crystal may be unstable against one.", "The hull is built from a list of measured and predicted phases of these elements, in the same method. Most of those were relaxed by a learned potential and then loosely by DFT, which in a few left the potential's cell as it was.", "In our tests the cohesive energies of 22 transition metals missed by 0.4 eV per atom on average, and a compound carries its elements' errors in proportion.", "The states at the Fermi level are averaged over about 0.1 eV.", "Our list of phases has no other structure of this formula, so none was compared."], "structure": {"cell": {"a": 7.848}, "sites": [["Y", "2a", 0, 0, 0], ["Pd", "24g", 0, 0.1807, 0.3217], ["B", "8c", 0.25, 0.25, 0.25]], "relaxed_in": "r²SCAN", "before_relaxation": {"source": "a calculated one from the Alexandria database", "space_group": "Im-3", "cell": {"a": 7.918}, "sites": [["Y", "2a", 0, 0, 0], ["Pd", "24g", 0, 0.181, 0.3209], ["B", "8c", 0.25, 0.25, 0.25]]}}, "values": {"formation_energy_eV_per_atom": -0.382, "energy_above_hull_meV_per_atom": 40, "cohesive_energy_eV_per_atom": 4.98, "band_gap_eV": 0.0, "states_at_fermi_level_per_eV_per_atom": 0.18, "unenhanced_sommerfeld_coefficient_mJ_per_K2_per_mol_of_atoms": 0.42, "density_g_per_cm3": 9.68, "volume_Å3_per_atom": 14.22, "magnetic_order": "none", "dimensions_of_bonding": 3, "is_polar": false, "nearest_neighbours_Å": {"Pd–B": 2.11, "Y–Pd": 2.9}, "neighbours": {"Y": "12 Pd at 2.90 Å [icosahedron]", "Pd": "2 B at 2.11 Å (136° apart), 6 Pd (1 at 2.80, 1 at 2.84 and 4 at 2.87 Å) and 1 Y at 2.90 Å", "B": "6 Pd at 2.11 Å [BPd₆ octahedron, angles 86 to 94°]"}, "lowest_mixture_of_other_formulas": [{"formula": "Pd3B", "space_group": "Pnma", "share_of_atoms": 0.471, "formation_energy_eV_per_atom": -0.266, "structure_is_from": "the Materials Project"}, {"formula": "Pd2B", "space_group": "Pnnm", "share_of_atoms": 0.265, "formation_energy_eV_per_atom": -0.277, "structure_is_from": "the Materials Project"}, {"formula": "Y2Pd6B", "space_group": "R-3m", "share_of_atoms": 0.265, "formation_energy_eV_per_atom": -0.847, "structure_is_from": "Alexandria"}], "energy_above_that_mixture_meV_per_atom": 40}, "notes_on_the_results": {"notes": ["The formation energy is relative to hcp Y (ferromagnetic in r²SCAN, unlike the real metal; the moments lower that metal by about 40 meV per Y atom), fcc Pd (ferromagnetic in r²SCAN, unlike the real metal; the moments lower that metal by about 10 meV per Pd atom) and α-rhombohedral B.", "No lower state came from starting with parallel spins."]}, "run_times": {"relaxation_and_ground_state": ["The learned potential PET-MAD, first guess at the structure, which DFT may not use (17 atoms): 15 s on 4 vCPUs (AMD EPYC).", "r²SCAN single point, 5 runs (17 atoms): from 12 s (6×6×6 k-mesh, light settings) to 22 s (8×8×8 k-mesh) on 4 vCPUs (Intel Xeon), summing to 82 s.", "r²SCAN relaxation (17 atoms, 6×6×6 k-mesh, 6 steps): 15 s on 16 vCPUs (Intel Xeon).", "r²SCAN single point with band energies (17 atoms, 6×6×6 k-mesh, bands at 57 k-points): 23 s on 16 vCPUs (Intel Xeon).", "Together these used 17 vCPU-minutes."]}}